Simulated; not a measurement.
{"formula": "CuCd2GaSe4", "space_group": "I-42m", "property": "relaxed structure and formation energy", "method": {"name": "r²SCAN+rVV10", "program": "dft", "known_error": "On compounds with a large volume per atom in our tests, it missed measured formation enthalpies by 0.06 eV per atom and volumes by 1.7% on average. Its competing phases and elements may have used one too. Put on one zero, their energies agreed within 0.13 meV per atom in nine of ten, but about one magnetic run in fifty ended in another state."}, "notes": ["A learned potential took the relaxation's first steps, and DFT finished it. No distortion of lower symmetry was looked for, except any that an order of spins or orbitals brings, so the crystal may be unstable against one.", "The hull is built from a list of measured and predicted phases of these elements, in the same method. Most of those were relaxed by a learned potential and then loosely by DFT, which in a few left the potential's cell as it was.", "In our tests the cohesive energies of 22 transition metals missed by 0.4 eV per atom on average, and a compound carries its elements' errors in proportion.", "The formation energy is relative to fcc Cu, hcp Cd, α-Ga and trigonal Se.", "Our list of phases has no other structure of this formula, so none was compared.", "The relaxed crystal is itself among the listed phases, one from the Materials Project.", "r²SCAN+rVV10 puts Cu's and Ag's filled d levels too high, so such a compound's gap is typically 0.6 to 1.1 eV too narrow, and can close."], "caution": "Some of these results are doubtful; see the notes after them.", "values": {"formation_energy_eV_per_atom": -0.622, "energy_above_hull_meV_per_atom": 21, "cohesive_energy_eV_per_atom": 3.2, "band_gap_eV": 0.56, "gap_is_direct": true, "least_direct_gap_eV": 0.56, "density_g_per_cm3": 5.64, "volume_Å3_per_atom": 24.79, "magnetic_order": "none", "dimensions_of_bonding": 3, "is_polar": false, "nearest_neighbours_Å": {"Cu–Se": 2.43, "Ga–Se": 2.43, "Cd–Se": 2.63}, "neighbours": {"Cu": "4 Se at 2.43 Å [CuSe₄ tetrahedron, angles 107 to 115°]", "Cd": "4 Se at 2.63 Å [CdSe₄ tetrahedron, angles 103 to 113°]", "Ga": "4 Se at 2.43 Å [GaSe₄ tetrahedron, angles 107 to 115°]", "Se": "1 Ga at 2.43 Å, 1 Cu at 2.43 Å and 2 Cd at 2.63 Å"}, "lowest_mixture_of_other_formulas": [{"formula": "CdSe", "space_group": "P6_3mc", "share_of_atoms": 0.5, "formation_energy_eV_per_atom": -0.726, "structure_is_from": "the Materials Project"}, {"formula": "CuGaSe2", "space_group": "I-42d", "share_of_atoms": 0.5, "formation_energy_eV_per_atom": -0.561, "structure_is_from": "the Materials Project"}], "energy_above_that_mixture_meV_per_atom": 21}, "structure": {"cell": {"a": 5.802, "c": 11.782}, "sites": [["Cu", "2a", 0, 0, 0], ["Cd", "4d", 0, 0.5, 0.25], ["Ga", "2b", 0, 0, 0.5], ["Se", "8i", 0.2499, 0.2499, 0.3895]], "relaxed_in": "r²SCAN+rVV10", "before_relaxation": {"source": "a calculated one from the Materials Project", "space_group": "I-42m", "cell": {"a": 5.923, "c": 11.867}, "sites": [["Cu", "2a", 0, 0, 0], ["Cd", "4d", 0, 0.5, 0.25], ["Ga", "2b", 0, 0, 0.5], ["Se", "8i", 0.2496, 0.2496, 0.3896]]}}, "notes_on_the_results": {"notes": ["With a gap as narrow as this crystal's, r²SCAN+rVV10 can put the wrong valley lowest, as it does in Ge.", "Through its 4 Se, Cu shares corners with 8 Cd and 4 Ga. Through its 4 Se, Cd shares corners with 4 Cu, 4 Cd (Cd–Se–Cd 103°) and 4 Ga. Through its 4 Se, Ga shares corners with 4 Cu and 8 Cd.", "No moments survive from a start with parallel spins.", "The band gap is direct, at Γ."]}, "run_times": {"relaxation_and_ground_state": ["The learned potential PET-MAD, first guess at the structure, which DFT may not use (8 atoms): 14 s on 4 vCPUs (AMD EPYC).", "r²SCAN+rVV10 single point, 3 runs (8 atoms): from 13 s (200 k-points) to 18 s (75 k-points, spin-polarised) on 4 vCPUs (AMD EPYC), summing to 47 s.", "r²SCAN+rVV10 relaxation (8 atoms, 5×5×5 k-mesh, 5 steps): 17 s on 4 vCPUs (AMD EPYC).", "r²SCAN+rVV10 single point with band energies, 2 runs (8 atoms, 147 k-points): 18 s (bands at 3 k-points) and 23 s (bands at 70 k-points) on 4 vCPUs (AMD EPYC).", "Together these used 7.9 vCPU-minutes."]}}